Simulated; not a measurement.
{"material": "amorphous HfAl₂O₅", "defect": "In in place of Hf", "method": "These results are calculated by density functional theory, in the hybrid HSE06 unless a key names another functional. The film is modelled by 6 periodic cells, with no surface, which were chosen from 8 for a low energy and a wide gap. First the learned potential PET-MAD-S 1.6 quenched them from the melt at about 70 K/ps, with springs to keep hot anions from pairing. r²SCAN then aged each by keeping whichever of over 100 local disturbances lowered it, and r²SCAN+rVV10 relaxed it to zero stress. Plain r²SCAN then relaxed its atoms once more. Each site is a random Hf atom of a cell. The film only relaxes about the defect, and isn't melted or annealed with it, so an impurity that was there during growth may be bonded otherwise. Our plane-wave PAW DFT code relaxed each charge at fixed volume and spin, first in r²SCAN (500 eV) from distorted starts and from the neighbouring charges' structures, and then in HSE06 (450 eV) from the best of those, at the k-point (¼, ¼, ¼), with Γ too for the band edges. Spin–orbit coupling and zero-point motion are left out. Charged cells have Kumagai and Oba's correction, and vertical levels that of Gake et al., both in our own code, with the film's dielectric constants from perturbation theory in r²SCAN, at Γ in one to three of its cells.", "known_error": "In our tests, mostly on vacancies, H and main-group guests in oxides and nitrides, a site's thermodynamic level in HSE06 moved by 0.05 eV in VASP at the same structures (root mean square), by 0.2 in a cell four times as large, and by 0.2 with 60% more starts, which moved a mean of six sites by 0.1. Most hardly moved, and a few by 1 eV or more. Those starts moved HSE06's vertical levels by 0.4 eV, and formation energies in both HSE06 and r²SCAN by 0.2, apart from two sites in Si₃N₄. Where we compared them, HSE06's gaps of such cells lay from about 1.5 eV under measured ones (SiO₂ and AlN) to about 1 over (Nb₂O₅), so whether a level near an edge is in a real film's gap isn't settled.", "check_against_measurements": "In HSE06, eleven vertical levels in amorphous oxides were 0.9 eV from measured absorption, photoemission and detrapping energies (root mean square), which misses our bar of 0.6, though an absorption also has the attraction that these leave out. The error in a change was 1.2 eV, against 2.1 for predicting none. HSE06's thermodynamic levels in two silicate glasses failed against redox potentials in melts: under 80% of pairs were in order, and changes were worse than predicting none. A melt compensates each charge and these cells don't, and the errors follow the defect's charge, by about 1 eV for each unit.", "definitions": "A level is the Fermi level at which two relaxed charges are equal in energy, whatever barrier lies between them. A vertical level keeps the atoms of its first charge, and has no attraction between electron and hole. Each method's edges are its own highest filled and lowest empty levels of the same cell with nothing added. They can be tail states, and they and the film's own traps can lie on the miscoordinated atoms that a fast quench leaves. U is the level at which a charge gains an electron less that at which it loses one. It is given only at sites where every carrier is on or beside the defect, and the spin on the In changes in both steps with no bond between anions made or broken, so its mean needn't be the difference of the mean levels. A carrier counts as spread if under about half of it lies in a sphere of 15 atoms' volume. So small a cell can't hold a shallow, hydrogen-like state. A state with no unpaired electron is spin-restricted. Each method has its own state of each charge, which is the lowest that it found, except that one with a spread carrier has to be 0.7 eV lower to count, and one with a carrier trapped elsewhere 0.5 eV. Charges that weren't tried can be lower, as the film itself can trap further carriers. A bond is any contact within 0.45 Å of the covalent radii's sum that no third atom bridges at over 80°. Formation energies have the Fermi level at the method's own valence edge, and exchange atoms with tetragonal In and hcp Hf. They leave out what the glass itself gained, where undoing the defect shows a gain. If the In held all the change, its formal valence would be the charge plus 4. An atom's spin or share is that in its Voronoi cell.", "charges_tried": ["0", "−1", "−2", "−3"], "site": "2 of 6", "place_angstrom": [9.8, 7.6, 8.19], "bonds_of_the_Hf_that_was_there_in_r2scan": "O at 1.99, O at 2.04, O at 2.06, O at 2.15, O at 2.17, O at 2.21, O at 2.31 Å", "the_host_cells_atoms_by_number_of_bonds_in_r2scan": {"Al": {"4": 13, "5": 8, "6": 7}, "Hf": {"6": 6, "7": 7, "8": 1}, "O": {"2": 2, "3": 49, "4": 19}}, "structure_before_relaxing_made_from_the_r2scan_host": {"lattice_angstrom": [[10.732, -0.236, -0.228], [-0.23, 10.615, 0.02], [-0.227, 0.023, 10.949]], "positions_angstrom": {"Al1": [4.7, 9.43, 9.65], "Al2": [2.92, 1.14, 8.83], "Al3": [5.49, 3.4, 0.52], "Al4": [5.31, 6.59, 3.25], "Al5": [2.24, 4.52, 8.93], "Al6": [5.73, 9.26, 7.14], "Al7": [6.22, 8.2, 0.74], "Al8": [2.58, 7.55, 4.81], "Al9": [5.25, 9.54, 4.17], "Al10": [9.05, 7.23, 0.06], "Al11": [7.95, 2.32, 3.15], "Al12": [4.5, 2.11, 3.25], "Al13": [7.86, 7.38, 3.32], "Al14": [5.04, 6.18, 6.59], "Al15": [5.91, 1.43, 9.15], "Al16": [9.43, 2.27, 7.7], "Al17": [-0.6, 1.37, 5.15], "Al18": [4.65, 0.27, 1.13], "Al19": [2.67, 4.89, 3.55], "Al20": [5.08, 3.78, 8.22], "Al21": [10.55, 3.86, 3.59], "Al22": [0.62, 2.43, 10.45], "Al23": [8.09, 4.91, 1.52], "Al24": [1.06, 1.83, 2.57], "Al25": [8.66, 4.99, 9.36], "Al26": [5.43, 4.01, 4.84], "Al27": [6.66, 6.83, 8.88], "Al28": [0.74, 5.28, 6.14], "Hf29": [8.53, -0.19, 9.1], "Hf30": [0.55, 10.45, 7.16], "Hf31": [2.9, 3.01, 6.3], "Hf32": [6.69, 1.67, 5.87], "Hf33": [3.79, 6.57, 0.07], "Hf34": [2.6, 7.97, 8.03], "Hf35": [10.46, 7.96, 4.89], "Hf36": [9.47, 9.7, 1.72], "Hf37": [1.23, 9.52, 10.48], "Hf38": [2.37, 10.08, 3.18], "Hf39": [0.43, 5.35, 0.76], "Hf40": [8.85, 2.06, 0.38], "Hf41": [8.47, 5.2, 6.17], "O42": [7.37, 1.32, 10.04], "O43": [5.61, 3.12, 9.79], "O44": [8.56, 1.0, 2.12], "O45": [9.34, 3.96, -0.15], "O46": [6.26, 10.12, 8.63], "O47": [1.96, 6.53, 0.77], "O48": [9.52, 6.05, 1.44], "O49": [4.96, 7.33, 1.59], "O50": [9.13, 8.64, 3.42], "O51": [10.24, 9.81, 8.72], "O52": [1.07, 6.51, 4.94], "O53": [5.51, 7.72, 10.0], "O54": [2.69, 1.59, 3.19], "O55": [4.2, 3.96, 3.42], "O56": [10.38, 6.22, 6.79], "O57": [1.9, 4.11, 4.96], "O58": [4.45, 4.78, 0.48], "O59": [4.18, 9.16, 7.9], "O60": [0.35, -0.11, 5.1], "O61": [10.02, 4.21, 5.24], "O62": [8.95, 3.92, 7.9], "O63": [4.89, 0.15, 2.99], "O64": [1.16, 4.1, 10.24], "O65": [5.64, 5.45, 8.22], "O66": [8.44, 1.53, 4.71], "O67": [5.61, 9.82, 0.44], "O68": [3.46, 6.46, 3.61], "O69": [-0.24, 8.7, 0.62], "O70": [7.01, 5.95, 2.56], "O71": [1.09, 4.65, 2.64], "O72": [3.33, 3.12, 8.55], "O73": [2.4, 1.25, 7.08], "O74": [1.44, 8.68, 6.45], "O75": [8.18, 8.29, 9.41], "O76": [8.15, 6.2, 7.97], "O77": [7.16, 3.35, 1.19], "O78": [6.3, 2.51, 3.73], "O79": [7.91, 8.2, 1.21], "O80": [7.03, 3.76, 5.82], "O81": [9.57, 8.8, 6.56], "O82": [0.73, 0.12, 2.37], "O83": [0.29, 2.5, 1.15], "O84": [4.73, 2.02, 1.36], "O85": [9.45, 0.06, -0.01], "O86": [5.92, 10.25, 5.67], "O87": [3.42, 6.95, 6.39], "O88": [2.99, 6.09, 9.05], "O89": [5.65, 2.14, 7.56], "O90": [9.93, 6.18, 9.88], "O91": [-0.16, 1.77, 6.82], "O92": [1.49, 4.33, 7.38], "O93": [4.53, 2.18, 5.2], "O94": [6.24, 8.18, 3.67], "O95": [9.89, 1.83, 9.33], "O96": [4.4, 0.63, 9.7], "O97": [8.98, 3.76, 2.75], "O98": [2.82, 10.04, 1.22], "O99": [1.99, 10.06, 8.61], "O100": [8.11, 1.12, 7.39], "O101": [6.15, 7.59, 7.14], "O102": [7.46, 5.95, 10.43], "O103": [1.76, 1.18, 10.21], "O104": [3.13, 8.56, 10.18], "O105": [1.31, 8.53, 3.74], "O106": [0.9, 7.92, 9.18], "O107": [0.13, 2.37, 3.92], "O108": [3.63, 9.02, 4.52], "O109": [5.69, 5.81, 4.9], "O110": [8.69, 6.62, 4.74], "O111": [4.43, 4.34, 6.48], "In112": [9.8, 7.6, 8.19]}}, "gap_in_hse06_ev": 5.89, "gap_in_r2scan_ev": 4.81, "levels": [{"charges": "0/−1", "above_valence_edge_in_hse06_ev": 1.64, "below_conduction_edge_in_hse06_ev": 4.25, "above_valence_edge_in_r2scan_ev": 0.94, "notes_on_hse06": ["Here the spin changes on the atoms beside the In, and hardly on the In itself."]}, {"charges": "−1/−2", "above_valence_edge_in_hse06_ev": 4.99, "below_conduction_edge_in_hse06_ev": 0.9, "above_valence_edge_in_r2scan_ev": 4.09}, {"charges": "−2/−3", "above_valence_edge_in_hse06_ev": 4.31, "below_conduction_edge_in_hse06_ev": 1.58, "above_valence_edge_in_r2scan_ev": 3.44}, {"charges": "−1/−3", "above_valence_edge_in_hse06_ev": 4.65, "below_conduction_edge_in_hse06_ev": 1.24, "above_valence_edge_in_r2scan_ev": 3.76}], "vertical_levels": [{"from_charge": "0", "to_charge": "−1", "above_valence_edge_in_hse06_ev": 3.79, "below_conduction_edge_in_hse06_ev": 2.1}, {"from_charge": "−1", "to_charge": "0", "above_valence_edge_in_hse06_ev": 0.01, "below_conduction_edge_in_hse06_ev": 5.88}, {"from_charge": "−2", "to_charge": "−1", "above_valence_edge_in_hse06_ev": 3.36, "below_conduction_edge_in_hse06_ev": 2.53}, {"from_charge": "−2", "to_charge": "−3", "above_valence_edge_in_hse06_ev": 6.09, "below_conduction_edge_in_hse06_ev": -0.21, "notes_on_hse06": ["Here it lies within the conduction band."]}, {"from_charge": "−3", "to_charge": "−2", "above_valence_edge_in_hse06_ev": 2.58, "below_conduction_edge_in_hse06_ev": 3.31}], "u_by_charge_in_hse06_ev": {"−2": -0.68}, "gained_by_the_glass_itself_in_hse06_ev": 0.18, "gained_by_the_glass_itself_in_r2scan_ev": 0.26, "states_in_hse06": [{"charge": "0", "unpaired_electrons": 1, "carriers": "on or beside the defect", "lowest_of_the_charges_tried_at_fermi_levels": "below 1.64 eV", "formation_energy_in_r2scan_ev": 7.16, "bonds_of_the_added_In": "O at 2.08, O at 2.09, O at 2.13, O at 2.16, O at 2.20, O at 2.21 Å", "atoms_with_most_spin": [{"atom": "O106", "spin": 0.55, "from_the_added_atom_angstrom": 2.1, "bonds": "In at 2.08, Hf at 2.09, Hf at 2.16 Å"}, {"atom": "O99", "spin": 0.42, "from_the_added_atom_angstrom": 3.3, "bonds": "Hf at 2.09, Hf at 2.11, Hf at 2.26 Å"}], "other_minima": [{"uncorrected_energy_over_this_in_hse06_ev": 0.98, "unpaired_electrons": 1}], "unpaired_electrons_tried_in_either_method": [1], "starts": {"HSE06": 3, "r²SCAN": 11}, "largest_force_ev_per_angstrom": 0.021, "relaxed_positions_of_atoms_that_moved_over_0.15_angstrom": {"Al2": [3.05, 1.57, 9.25], "Al3": [5.63, 3.39, 0.41], "Al6": [5.58, 9.28, 7.18], "Al12": [4.53, 2.24, 3.16], "Al17": [-0.76, 1.24, 5.11], "Al18": [4.71, 0.26, 1.28], "Al21": [10.62, 3.74, 3.68], "Al23": [8.11, 4.87, 1.74], "Hf30": [0.74, 10.64, 7.03], "Hf31": [2.76, 2.67, 6.09], "Hf37": [1.37, 9.56, 10.89], "Hf38": [2.42, 10.33, 3.59], "O43": [5.86, 3.12, 9.69], "O45": [9.39, 3.87, -0.29], "O50": [9.3, 8.45, 3.28], "O51": [9.72, 9.69, 7.78], "O54": [2.75, 1.78, 2.92], "O56": [10.38, 6.38, 6.65], "O57": [1.77, 4.0, 4.9], "O58": [4.6, 4.78, 0.42], "O59": [4.03, 9.27, 7.99], "O60": [2.13, 0.76, 5.3], "O63": [4.93, 0.24, 3.12], "O72": [3.43, 3.31, 9.0], "O73": [2.32, 1.48, 7.68], "O74": [1.27, 8.7, 6.59], "O81": [10.18, 9.94, 5.18], "O84": [4.9, 2.03, 1.32], "O85": [9.64, 0.03, -0.09], "O88": [2.84, 6.18, 9.09], "O89": [5.44, 2.05, 7.54], "O91": [-0.16, 1.85, 6.66], "O95": [9.98, 1.7, 9.16], "O98": [2.9, 10.05, 1.46], "O99": [1.56, 9.93, 8.84], "O100": [8.0, 1.29, 7.39], "O101": [6.0, 7.61, 7.21], "O103": [1.83, 1.18, 10.48], "O105": [1.38, 8.64, 3.92], "O106": [0.84, 8.11, 9.39], "O107": [0.05, 2.22, 3.89], "O110": [8.61, 6.74, 4.84], "O111": [4.25, 4.23, 6.48]}}, {"charge": "−1", "unpaired_electrons": 0, "lowest_of_the_charges_tried_at_fermi_levels": "above 1.64 eV and below 4.65 eV", "formation_energy_in_r2scan_ev": 8.1, "correction_included_in_hse06_ev": 0.24, "bonds_of_the_added_In": "O at 2.03, O at 2.09, O at 2.17, O at 2.17, O at 2.18, O at 2.26 Å", "unpaired_electrons_tried_in_either_method": [0], "starts": {"HSE06": 1, "r²SCAN": 13}, "largest_force_ev_per_angstrom": 0.031, "relaxed_positions_of_atoms_that_moved_over_0.15_angstrom": {"Al2": [2.94, 1.34, 9.15], "Al3": [5.61, 3.37, 0.4], "Al12": [4.53, 2.23, 3.15], "Al14": [4.88, 6.15, 6.64], "Al17": [-0.78, 1.24, 5.12], "Al23": [8.09, 4.87, 1.71], "Hf30": [0.79, 10.69, 7.04], "Hf31": [2.75, 2.71, 6.0], "Hf34": [2.49, 8.04, 8.15], "Hf37": [1.38, 9.55, 10.73], "Hf38": [2.41, 10.31, 3.55], "O43": [5.88, 3.12, 9.69], "O47": [2.01, 6.36, 0.83], "O50": [9.29, 8.47, 3.29], "O51": [9.84, 9.72, 7.89], "O54": [2.74, 1.79, 2.93], "O56": [10.34, 6.41, 6.64], "O57": [1.73, 4.05, 4.88], "O58": [4.61, 4.78, 0.44], "O60": [2.13, 0.74, 5.28], "O66": [8.29, 1.47, 4.65], "O72": [3.42, 3.23, 9.03], "O73": [2.23, 1.67, 7.59], "O74": [1.27, 8.72, 6.62], "O75": [8.24, 8.35, 9.55], "O78": [6.28, 2.67, 3.7], "O81": [10.15, 9.94, 5.23], "O82": [0.74, 0.13, 2.53], "O84": [4.88, 2.02, 1.32], "O85": [9.63, 0.04, -0.08], "O89": [5.45, 2.03, 7.54], "O91": [-0.19, 1.86, 6.66], "O95": [9.97, 1.74, 9.19], "O98": [2.86, 10.04, 1.42], "O99": [1.86, 10.2, 8.79], "O100": [8.01, 1.28, 7.39], "O103": [1.8, 1.2, 10.52], "O105": [1.36, 8.66, 3.95], "O106": [0.91, 8.05, 9.4], "O107": [0.03, 2.24, 3.91], "O110": [8.58, 6.75, 4.83], "O111": [4.24, 4.22, 6.46]}}, {"charge": "−2", "unpaired_electrons": 1, "carriers": "on or beside the defect", "formation_energy_in_r2scan_ev": 12.19, "correction_included_in_hse06_ev": 0.71, "bonds_of_the_added_In": "O at 2.09, O at 2.15, O at 2.21, O at 2.34, O at 2.35, O at 2.36 Å", "atoms_with_most_spin": [{"atom": "In112", "spin": 0.37}, {"atom": "Hf35", "spin": 0.18, "from_the_added_atom_angstrom": 3.2, "bonds": "O at 2.11, O at 2.12, O at 2.15, O at 2.16, O at 2.19, O at 2.21, O at 2.42 Å"}], "other_minima": [{"uncorrected_energy_over_this_in_hse06_ev": 0.32, "unpaired_electrons": 1}], "unpaired_electrons_tried_in_either_method": [1], "starts": {"HSE06": 2, "r²SCAN": 17}, "largest_force_ev_per_angstrom": 0.026, "relaxed_positions_of_atoms_that_moved_over_0.15_angstrom": {"Al2": [2.95, 1.32, 9.14], "Al3": [5.58, 3.35, 0.39], "Al12": [4.53, 2.21, 3.14], "Al14": [4.88, 6.14, 6.62], "Al17": [-0.76, 1.29, 5.15], "Al27": [6.54, 6.72, 8.87], "Hf30": [0.8, 10.71, 7.06], "Hf31": [2.77, 2.7, 5.98], "Hf34": [2.47, 8.03, 8.15], "Hf37": [1.35, 9.55, 10.69], "Hf38": [2.4, 10.3, 3.56], "O43": [5.87, 3.12, 9.67], "O50": [9.25, 8.48, 3.34], "O51": [9.97, 10.03, 8.09], "O54": [2.75, 1.78, 2.91], "O57": [1.77, 4.06, 4.85], "O60": [2.15, 0.76, 5.26], "O65": [5.44, 5.41, 8.22], "O72": [3.41, 3.22, 9.04], "O73": [2.27, 1.66, 7.57], "O74": [1.25, 8.72, 6.65], "O75": [8.24, 8.36, 9.53], "O76": [8.02, 6.12, 7.99], "O78": [6.29, 2.68, 3.68], "O81": [10.15, 9.99, 5.26], "O82": [0.74, 0.12, 2.56], "O85": [9.61, 0.05, -0.03], "O88": [2.85, 6.14, 9.09], "O89": [5.44, 2.02, 7.53], "O91": [-0.17, 1.91, 6.68], "O98": [2.84, 10.03, 1.41], "O99": [1.94, 10.2, 8.77], "O100": [8.01, 1.27, 7.41], "O103": [1.78, 1.21, 10.49], "O105": [1.34, 8.68, 4.02], "O106": [0.85, 8.1, 9.35], "O111": [4.27, 4.21, 6.45]}}, {"charge": "−3", "unpaired_electrons": 0, "carriers": "on or beside the defect", "lowest_of_the_charges_tried_at_fermi_levels": "above 4.65 eV", "formation_energy_in_r2scan_ev": 15.63, "correction_included_in_hse06_ev": 1.38, "bonds_of_the_added_In": "O at 2.13, O at 2.37, O at 2.38, O at 2.43, O at 2.44, Hf at 3.01 Å", "unpaired_electrons_tried_in_either_method": [0, 2], "starts": {"HSE06": 1, "r²SCAN": 22}, "largest_force_ev_per_angstrom": 0.028, "relaxed_positions_of_atoms_that_moved_over_0.15_angstrom": {"Al2": [2.89, 1.52, 9.3], "Al5": [2.07, 4.65, 8.7], "Al6": [5.47, 9.24, 7.14], "Al10": [8.97, 7.27, -0.07], "Al20": [4.92, 3.75, 8.23], "Al21": [10.69, 3.86, 3.68], "Al22": [0.68, 2.68, 10.55], "Al28": [1.04, 5.13, 6.21], "Hf29": [8.48, -0.32, 9.0], "Hf30": [0.85, 10.64, 7.21], "Hf31": [2.78, 2.55, 6.0], "Hf34": [2.43, 7.68, 8.12], "Hf37": [1.32, 9.31, 10.77], "Hf38": [2.39, 10.28, 3.53], "Hf39": [0.42, 5.56, 0.67], "O47": [2.0, 6.71, 0.76], "O50": [9.17, 8.52, 3.31], "O51": [9.84, 9.91, 7.97], "O52": [1.03, 6.56, 5.1], "O54": [2.76, 1.78, 2.94], "O56": [11.89, 5.79, 7.51], "O57": [1.85, 4.11, 4.82], "O58": [4.6, 4.8, 0.67], "O59": [3.92, 9.15, 7.94], "O60": [2.07, 0.73, 5.22], "O61": [10.14, 4.34, 5.35], "O62": [9.12, 3.93, 7.85], "O64": [1.03, 4.36, 10.17], "O72": [3.34, 3.34, 8.94], "O73": [2.69, 1.31, 7.54], "O74": [1.37, 8.77, 6.64], "O76": [7.97, 6.0, 7.91], "O81": [10.19, 9.97, 5.27], "O82": [0.7, 0.13, 2.52], "O84": [4.94, 1.99, 1.36], "O85": [9.53, 0.0, -0.13], "O88": [3.15, 6.03, 9.18], "O91": [-0.04, 1.82, 6.73], "O92": [1.61, 3.76, 7.21], "O93": [4.62, 2.09, 5.12], "O95": [10.06, 1.89, 9.33], "O97": [9.04, 3.83, 2.89], "O98": [2.81, 10.03, 1.4], "O99": [1.48, 10.61, 9.27], "O103": [2.13, 1.88, 10.82], "O105": [1.35, 8.62, 3.91], "O106": [0.85, 8.15, 9.25], "O111": [4.29, 4.2, 6.42], "In112": [9.85, 7.55, 7.83]}}]}